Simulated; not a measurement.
{"formula": "RbCO2N4", "space_group": "C2/c", "property": "infrared spectrum", "method": {"name": "r²SCAN, from the harmonic vibrations at Γ and the Born charges", "program": "dft", "known_error": "In our tests of r²SCAN on 200 measured infrared and Raman lines of 41 crystals, half of the frequencies were within 1.6% and nine in ten within 7%, soft ones worst, but no intensity was compared with a measurement."}, "notes": ["By symmetry, the optical modes are 23Ag + 25Bg, seen in Raman spectra alone; and 22Au + 23Bu, seen in infrared spectra alone.", "Only a few kinds of bond are examined in naming a mode's motion, so it may also stretch others.", "The lines are at their harmonic, transverse frequencies. Stability away from Γ wasn't calculated. Intensities are areas, averaged over directions and for a mole of the formula as it's written. A relative one has the largest as 100, and is null where symmetry forbids the line. Brackets give the direction of the field that is absorbed. Only the main shares of the kinetic energy are given.", "The remaining notes are on the crystal's structure and ground state.", "The gap in r²SCAN is typically 20 to 30% too narrow, by our tests."], "structure": {"cell": {"a": 9.128, "b": 11.574, "c": 9.222, "beta": 110.91}, "sites": [["Rb", "4e", 0, 0.043, 0.25], ["Rb", "4e", 0, 0.4545, 0.25], ["C", "8f", 0.0996, 0.233, 0.9559], ["O", "8f", 0.1415, 0.3823, 0.584], ["O", "8f", 0.1974, 0.2565, 0.3076], ["N", "8f", 0.0542, 0.1995, 0.5959], ["N", "8f", 0.1513, 0.3395, 0.9378], ["N", "8f", 0.1652, 0.2786, 0.624], ["N", "8f", 0.1976, 0.1437, 0.0178]], "relaxed_in": "r²SCAN", "starting_structure": "a measured one from the Crystallography Open Database"}, "values": {"infrared_active_lines": 45, "strongest_line_cm-1": 1285, "its_intensity_km_per_mol": 2357, "total_intensity_km_per_mol": 4740, "highest_polar_longitudinal_frequency_cm-1": 1470, "lines": [{"frequency_cm-1": 37, "symmetry": "Bu (⊥ b)", "relative_intensity": 0, "raman_active": false, "kinetic_energy": "Rb 87%"}, {"frequency_cm-1": 41, "symmetry": "Au (∥ b)", "relative_intensity": 0, "raman_active": false, "kinetic_energy": "N 51%, O 45%", "motion": "bends C₂O₄N₈ groups"}, {"frequency_cm-1": 43, "symmetry": "Bg", "relative_intensity": null, "raman_active": true, "kinetic_energy": "Rb 74%"}, {"frequency_cm-1": 50, "symmetry": "Bg", "relative_intensity": null, "raman_active": true, "kinetic_energy": "Rb 96%"}, {"frequency_cm-1": 56, "symmetry": "Ag", "relative_intensity": null, "raman_active": true, "kinetic_energy": "Rb 64%, O 20%"}, {"frequency_cm-1": 57, "symmetry": "Bu (⊥ b)", "relative_intensity": 0, "raman_active": false, "kinetic_energy": "Rb 63%, N 19%"}, {"frequency_cm-1": 60, "symmetry": "Bg", "relative_intensity": null, "raman_active": true, "kinetic_energy": "Rb 98%"}, {"frequency_cm-1": 60, "symmetry": "Au (∥ b)", "relative_intensity": 0, "raman_active": false, "kinetic_energy": "N 52%, O 24%", "motion": "shifts C₂O₄N₈ groups"}, {"frequency_cm-1": 63, "symmetry": "Bu (⊥ b)", "relative_intensity": 0, "raman_active": false, "kinetic_energy": "Rb 54%, N 31%"}, {"frequency_cm-1": 77, "symmetry": "Bg", "relative_intensity": null, "raman_active": true, "kinetic_energy": "N 48%, Rb 35%, O 16%"}, {"frequency_cm-1": 79, "symmetry": "Bu (⊥ b)", "relative_intensity": 1, "raman_active": false, "kinetic_energy": "Rb 48%, N 34%"}, {"frequency_cm-1": 88, "symmetry": "Au (∥ b)", "relative_intensity": 0, "raman_active": false, "kinetic_energy": "Rb 80%"}, {"frequency_cm-1": 89, "symmetry": "Bg", "relative_intensity": null, "raman_active": true, "kinetic_energy": "Rb 60%, N 29%"}, {"frequency_cm-1": 89, "symmetry": "Ag", "relative_intensity": null, "raman_active": true, "kinetic_energy": "Rb 56%, O 24%, N 20%"}, {"frequency_cm-1": 91, "symmetry": "Ag", "relative_intensity": null, "raman_active": true, "kinetic_energy": "N 52%, Rb 28%, O 19%", "motion": "turns C₂O₄N₈ groups"}, {"frequency_cm-1": 92, "symmetry": "Bu (⊥ b)", "relative_intensity": 0, "raman_active": false, "kinetic_energy": "N 42%, Rb 33%", "motion": "shifts C₂O₄N₈ groups"}, {"frequency_cm-1": 109, "symmetry": "Bg", "relative_intensity": null, "raman_active": true, "kinetic_energy": "N 38%, O 38%, Rb 21%", "motion": "turns C₂O₄N₈ groups"}, {"frequency_cm-1": 115, "symmetry": "Bu (⊥ b)", "relative_intensity": 0, "raman_active": false, "kinetic_energy": "O 43%, N 41%", "motion": "bends C₂O₄N₈ groups"}, {"frequency_cm-1": 115, "symmetry": "Ag", "relative_intensity": null, "raman_active": true, "kinetic_energy": "N 33%, Rb 33%, O 32%"}, {"frequency_cm-1": 121, "symmetry": "Bg", "relative_intensity": null, "raman_active": true, "kinetic_energy": "N 62%, O 20%", "motion": "turns C₂O₄N₈ groups"}, {"frequency_cm-1": 122, "symmetry": "Au (∥ b)", "relative_intensity": 1, "raman_active": false, "kinetic_energy": "N 39%, Rb 34%, O 17%", "motion": "shifts C₂O₄N₈ groups"}, {"frequency_cm-1": 132, "symmetry": "Bg", "relative_intensity": null, "raman_active": true, "kinetic_energy": "O 85%", "motion": "bends C₂O₄N₈ groups"}, {"frequency_cm-1": 133, "symmetry": "Au (∥ b)", "relative_intensity": 0, "raman_active": false, "kinetic_energy": "N 58%, Rb 20%, C 16%", "motion": "shifts C₂O₄N₈ groups"}, {"frequency_cm-1": 134, "symmetry": "Ag", "relative_intensity": null, "raman_active": true, "kinetic_energy": "O 70%, N 16%", "motion": "turns C₂O₄N₈ groups"}, {"frequency_cm-1": 143, "symmetry": "Ag", "relative_intensity": null, "raman_active": true, "kinetic_energy": "N 61%, O 29%", "motion": "turns C₂O₄N₈ groups"}, {"frequency_cm-1": 149, "symmetry": "Bg", "relative_intensity": null, "raman_active": true, "kinetic_energy": "O 68%, N 27%", "motion": "bends C₂O₄N₈ groups"}, {"frequency_cm-1": 150, "symmetry": "Bu (⊥ b)", "relative_intensity": 0, "raman_active": false, "kinetic_energy": "O 64%, N 29%", "motion": "bends C₂O₄N₈ groups"}, {"frequency_cm-1": 158, "symmetry": "Au (∥ b)", "relative_intensity": 0, "raman_active": false, "kinetic_energy": "O 70%, N 25%", "motion": "bends C₂O₄N₈ groups"}, {"frequency_cm-1": 165, "symmetry": "Bu (⊥ b)", "relative_intensity": 0, "raman_active": false, "kinetic_energy": "O 81%", "motion": "bends C₂O₄N₈ groups"}, {"frequency_cm-1": 167, "symmetry": "Au (∥ b)", "relative_intensity": 0, "raman_active": false, "kinetic_energy": "O 84%", "motion": "bends C₂O₄N₈ groups"}, {"frequency_cm-1": 173, "symmetry": "Ag", "relative_intensity": null, "raman_active": true, "kinetic_energy": "O 51%, N 38%", "motion": "bends C₂O₄N₈ groups"}, {"frequency_cm-1": 208, "symmetry": "Bu (⊥ b)", "relative_intensity": 0, "raman_active": false, "kinetic_energy": "N 55%, O 41%", "motion": "bends C₂O₄N₈ groups"}, {"frequency_cm-1": 216, "symmetry": "Au (∥ b)", "relative_intensity": 0, "raman_active": false, "kinetic_energy": "N 54%, O 44%", "motion": "bends C₂O₄N₈ groups"}, {"frequency_cm-1": 219, "symmetry": "Ag", "relative_intensity": null, "raman_active": true, "kinetic_energy": "O 65%, N 31%", "motion": "bends C₂O₄N₈ groups"}, {"frequency_cm-1": 225, "symmetry": "Bg", "relative_intensity": null, "raman_active": true, "kinetic_energy": "O 62%, N 34%", "motion": "bends C₂O₄N₈ groups"}, {"frequency_cm-1": 364, "symmetry": "Ag", "relative_intensity": null, "raman_active": true, "kinetic_energy": "O 46%, N 44%", "motion": "bends C₂O₄N₈ groups"}, {"frequency_cm-1": 364, "symmetry": "Bg", "relative_intensity": null, "raman_active": true, "kinetic_energy": "O 46%, N 44%", "motion": "bends C₂O₄N₈ groups"}, {"frequency_cm-1": 369, "symmetry": "Bu (⊥ b)", "relative_intensity": 0, "raman_active": false, "kinetic_energy": "N 61%, O 33%", "motion": "bends C₂O₄N₈ groups"}, {"frequency_cm-1": 369, "symmetry": "Au (∥ b)", "relative_intensity": 0, "raman_active": false, "kinetic_energy": "N 58%, O 35%", "motion": "bends C₂O₄N₈ groups"}, {"frequency_cm-1": 378, "symmetry": "Bu (⊥ b)", "relative_intensity": 0, "raman_active": false, "kinetic_energy": "N 87%", "motion": "bends C₂O₄N₈ groups"}, {"frequency_cm-1": 381, "symmetry": "Au (∥ b)", "relative_intensity": 0, "raman_active": false, "kinetic_energy": "N 90%", "motion": "bends C₂O₄N₈ groups"}, {"frequency_cm-1": 418, "symmetry": "Bg", "relative_intensity": null, "raman_active": true, "kinetic_energy": "N 52%, O 26%, C 22%", "motion": "bends C₂O₄N₈ groups"}, {"frequency_cm-1": 419, "symmetry": "Ag", "relative_intensity": null, "raman_active": true, "kinetic_energy": "N 54%, O 23%, C 23%", "motion": "bends C₂O₄N₈ groups"}, {"frequency_cm-1": 474, "symmetry": "Ag", "relative_intensity": null, "raman_active": true, "kinetic_energy": "N 67%, C 17%, O 16%", "motion": "bends C₂O₄N₈ groups"}, {"frequency_cm-1": 476, "symmetry": "Bg", "relative_intensity": null, "raman_active": true, "kinetic_energy": "N 68%, C 17%", "motion": "bends C₂O₄N₈ groups"}, {"frequency_cm-1": 529, "symmetry": "Bu (⊥ b)", "relative_intensity": 2, "raman_active": false, "kinetic_energy": "O 51%, N 43%", "motion": "bends C₂O₄N₈ groups"}, {"frequency_cm-1": 530, "symmetry": "Au (∥ b)", "relative_intensity": 0, "raman_active": false, "kinetic_energy": "O 51%, N 44%", "motion": "bends C₂O₄N₈ groups"}, {"frequency_cm-1": 557, "symmetry": "Bu (⊥ b)", "relative_intensity": 5, "raman_active": false, "kinetic_energy": "C 73%, N 25%", "motion": "bends C₂O₄N₈ groups"}, {"frequency_cm-1": 569, "symmetry": "Au (∥ b)", "relative_intensity": 0, "raman_active": false, "kinetic_energy": "C 74%, N 23%", "motion": "bends C₂O₄N₈ groups"}, {"frequency_cm-1": 667, "symmetry": "Bg", "relative_intensity": null, "raman_active": true, "kinetic_energy": "N 89%", "motion": "bends C₂O₄N₈ groups"}, {"frequency_cm-1": 668, "symmetry": "Ag", "relative_intensity": null, "raman_active": true, "kinetic_energy": "N 89%", "motion": "bends C₂O₄N₈ groups"}, {"frequency_cm-1": 741, "symmetry": "Ag", "relative_intensity": null, "raman_active": true, "kinetic_energy": "N 48%, O 40%", "motion": "bends C₂O₄N₈ groups"}, {"frequency_cm-1": 741, "symmetry": "Bg", "relative_intensity": null, "raman_active": true, "kinetic_energy": "N 49%, O 40%", "motion": "bends C₂O₄N₈ groups"}, {"frequency_cm-1": 759, "symmetry": "Bu (⊥ b)", "relative_intensity": 0, "raman_active": false, "kinetic_energy": "O 53%, N 46%", "motion": "bends C₂O₄N₈ groups"}, {"frequency_cm-1": 760, "symmetry": "Au (∥ b)", "relative_intensity": 0, "raman_active": false, "kinetic_energy": "O 54%, N 44%", "motion": "bends C₂O₄N₈ groups"}, {"frequency_cm-1": 770, "symmetry": "Au (∥ b)", "relative_intensity": 0, "raman_active": false, "kinetic_energy": "N 80%, O 20%", "motion": "bends C₂O₄N₈ groups"}, {"frequency_cm-1": 771, "symmetry": "Bu (⊥ b)", "relative_intensity": 2, "raman_active": false, "kinetic_energy": "N 78%, O 21%", "motion": "bends C₂O₄N₈ groups"}, {"frequency_cm-1": 773, "symmetry": "Ag", "relative_intensity": null, "raman_active": true, "kinetic_energy": "N 78%, O 22%", "motion": "bends C₂O₄N₈ groups"}, {"frequency_cm-1": 774, "symmetry": "Bg", "relative_intensity": null, "raman_active": true, "kinetic_energy": "N 75%, O 25%", "motion": "bends C₂O₄N₈ groups"}, {"frequency_cm-1": 796, "symmetry": "Ag", "relative_intensity": null, "raman_active": true, "kinetic_energy": "N 68%, O 26%", "motion": "bends C₂O₄N₈ groups"}, {"frequency_cm-1": 798, "symmetry": "Bg", "relative_intensity": null, "raman_active": true, "kinetic_energy": "N 71%, O 23%", "motion": "bends C₂O₄N₈ groups"}, {"frequency_cm-1": 833, "symmetry": "Bg", "relative_intensity": null, "raman_active": true, "kinetic_energy": "C 50%, N 46%", "motion": "bends C₂O₄N₈ groups"}, {"frequency_cm-1": 834, "symmetry": "Ag", "relative_intensity": null, "raman_active": true, "kinetic_energy": "C 50%, N 46%", "motion": "bends C₂O₄N₈ groups"}, {"frequency_cm-1": 890, "symmetry": "Bu (⊥ b)", "relative_intensity": 0, "raman_active": false, "kinetic_energy": "N 72%, O 24%", "motion": "bends C₂O₄N₈ groups"}, {"frequency_cm-1": 892, "symmetry": "Au (∥ b)", "relative_intensity": 0, "raman_active": false, "kinetic_energy": "N 72%, O 24%", "motion": "bends C₂O₄N₈ groups"}, {"frequency_cm-1": 905, "symmetry": "Ag", "relative_intensity": null, "raman_active": true, "kinetic_energy": "N 82%", "motion": "stretches C–N symmetrically"}, {"frequency_cm-1": 906, "symmetry": "Bg", "relative_intensity": null, "raman_active": true, "kinetic_energy": "N 82%", "motion": "stretches C–N symmetrically"}, {"frequency_cm-1": 1031, "symmetry": "Au (∥ b)", "relative_intensity": 1, "raman_active": false, "kinetic_energy": "N 66%, C 29%", "motion": "stretches N–N"}, {"frequency_cm-1": 1033, "symmetry": "Bu (⊥ b)", "relative_intensity": 3, "raman_active": false, "kinetic_energy": "N 71%, C 25%"}, {"frequency_cm-1": 1045, "symmetry": "Bu (⊥ b)", "relative_intensity": 11, "raman_active": false, "kinetic_energy": "N 91%"}, {"frequency_cm-1": 1046, "symmetry": "Au (∥ b)", "relative_intensity": 0, "raman_active": false, "kinetic_energy": "N 97%", "motion": "stretches C–N"}, {"frequency_cm-1": 1050, "symmetry": "Ag", "relative_intensity": null, "raman_active": true, "kinetic_energy": "O 46%, N 41%", "motion": "stretches N–N"}, {"frequency_cm-1": 1052, "symmetry": "Bg", "relative_intensity": null, "raman_active": true, "kinetic_energy": "O 44%, N 43%", "motion": "stretches N–N"}, {"frequency_cm-1": 1094, "symmetry": "Au (∥ b)", "relative_intensity": 0, "raman_active": false, "kinetic_energy": "N 44%, O 40%, C 16%"}, {"frequency_cm-1": 1096, "symmetry": "Bu (⊥ b)", "relative_intensity": 17, "raman_active": false, "kinetic_energy": "N 44%, O 38%, C 18%"}, {"frequency_cm-1": 1285, "symmetry": "Bu (⊥ b)", "relative_intensity": 100, "raman_active": false, "kinetic_energy": "N 90%"}, {"frequency_cm-1": 1298, "symmetry": "Au (∥ b)", "relative_intensity": 12, "raman_active": false, "kinetic_energy": "N 86%"}, {"frequency_cm-1": 1319, "symmetry": "Bg", "relative_intensity": null, "raman_active": true, "kinetic_energy": "N 68%, O 23%", "motion": "stretches N–O symmetrically"}, {"frequency_cm-1": 1328, "symmetry": "Bu (⊥ b)", "relative_intensity": 0, "raman_active": false, "kinetic_energy": "N 62%, C 34%"}, {"frequency_cm-1": 1328, "symmetry": "Ag", "relative_intensity": null, "raman_active": true, "kinetic_energy": "N 75%, O 22%", "motion": "stretches N–O symmetrically"}, {"frequency_cm-1": 1329, "symmetry": "Au (∥ b)", "relative_intensity": 0, "raman_active": false, "kinetic_energy": "N 64%, C 33%"}, {"frequency_cm-1": 1362, "symmetry": "Ag", "relative_intensity": null, "raman_active": true, "kinetic_energy": "N 55%, C 43%", "motion": "stretches C–N antisymmetrically"}, {"frequency_cm-1": 1380, "symmetry": "Bg", "relative_intensity": null, "raman_active": true, "kinetic_energy": "N 61%, C 38%"}, {"frequency_cm-1": 1396, "symmetry": "Bg", "relative_intensity": null, "raman_active": true, "kinetic_energy": "N 63%, O 24%", "motion": "stretches N–O antisymmetrically"}, {"frequency_cm-1": 1397, "symmetry": "Ag", "relative_intensity": null, "raman_active": true, "kinetic_energy": "N 64%, O 24%", "motion": "stretches N–O antisymmetrically"}, {"frequency_cm-1": 1417, "symmetry": "Bu (⊥ b)", "relative_intensity": 19, "raman_active": false, "kinetic_energy": "C 64%, N 31%", "motion": "stretches C–N antisymmetrically"}, {"frequency_cm-1": 1421, "symmetry": "Au (∥ b)", "relative_intensity": 1, "raman_active": false, "kinetic_energy": "C 64%, N 31%", "motion": "stretches C–N antisymmetrically"}, {"frequency_cm-1": 1423, "symmetry": "Bu (⊥ b)", "relative_intensity": 10, "raman_active": false, "kinetic_energy": "N 70%, O 25%", "motion": "stretches N–O antisymmetrically"}, {"frequency_cm-1": 1433, "symmetry": "Au (∥ b)", "relative_intensity": 11, "raman_active": false, "kinetic_energy": "N 70%, O 26%", "motion": "stretches N–O antisymmetrically"}, {"frequency_cm-1": 1453, "symmetry": "Ag", "relative_intensity": null, "raman_active": true, "kinetic_energy": "C 50%, N 47%", "motion": "stretches C–N antisymmetrically"}, {"frequency_cm-1": 1456, "symmetry": "Bg", "relative_intensity": null, "raman_active": true, "kinetic_energy": "C 50%, N 46%", "motion": "stretches C–N antisymmetrically"}, {"frequency_cm-1": 1466, "symmetry": "Bg", "relative_intensity": null, "raman_active": true, "kinetic_energy": "N 76%, C 22%", "motion": "stretches N–N"}, {"frequency_cm-1": 1467, "symmetry": "Ag", "relative_intensity": null, "raman_active": true, "kinetic_energy": "N 76%, C 23%", "motion": "stretches N–N"}]}, "ground_state": {"method": "r²SCAN", "program": "dft", "energy_above_hull_meV_per_atom": 682, "magnetic_order": "none"}, "notes_on_the_results": {"notes": ["The Born charges, as means over directions and each element's atoms, are 1.34 for Rb, 1.10 for C, −1.24 for O and 0.01 for N. A line's dipole needn't follow from the mean Born charges, since their principal values run from −0.46 to 3.02 for C, from −3.18 to −0.39 for O and from −3.43 to 4.57 for N."]}, "run_times": {"this_property": ["r²SCAN DFPT Γ-point phonons, permittivity and Born charges with their ground state (32 atoms, 36 k-points, further k-points of its own for the field's response): 3.1 min on 16 vCPUs (Intel Xeon).", "r²SCAN DFPT Γ-point phonons with their ground state (32 atoms, 128 k-points): 4.3 min on 16 vCPUs (Intel Xeon).", "Together these used 2.0 vCPU-hours."]}}